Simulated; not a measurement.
{"formula": "BaFe2IrO6(O2)", "space_group": "C2/m", "property": "plasma frequency and Fermi velocity", "method": {"name": "r²SCAN+U (U = 2.5 eV on Fe)", "program": "The DFT code and BoltzTraP2 26.3.1", "known_error": "In our tests on 28 metals, its plasma frequencies missed the measured ones by 13% in the median and were mostly too high, most of all in the magnets Fe and FeSn, at 1.7 and 2.6 times the measured."}, "notes": ["BoltzTraP2 interpolated the bands from 11012 irreducible k-points. The sums over the Fermi surface are at 300 K, without spin–orbit coupling. The plasma frequency is Drude's, unscreened. All electrons are taken to have one mean free path λ, which isn't calculated. Correlations that make electrons heavier are left out.", "These figures depend on the U, and this method can leave a real Mott insulator metallic.", "These are the figures of the magnetic order that is given, and can change much with that order.", "The remaining notes are on the crystal's structure and ground state.", "The ground state's two gaps alone don't show whether spin–orbit coupling has inverted the bands.", "The magnetic orders were compared without spin–orbit coupling, which is strong on Ir, and can change which is lowest.", "r²SCAN+U can choose the wrong magnetic order, or give one to a crystal that really has none."], "caution": "Some of these results are doubtful; see the notes after them.", "structure": {"cell": {"a": 6.614, "b": 6.36, "c": 7.417, "beta": 91.72}, "sites": [["Ba", "2a", 0, 0, 0], ["Fe", "4i", 0.4813, 0, 0.6893], ["Ir", "2c", 0, 0, 0.5], ["O", "4i", 0.2901, 0, 0.4925], ["O", "4i", 0.4043, 0, 0.9486], ["O", "8j", 0.0147, 0.203, 0.6918]], "relaxed_in": "r²SCAN+U (U = 2.5 eV on Fe)", "starting_structure": "a calculated one from the Alexandria database"}, "values": {"plasma_frequency_eV": 0.63, "rms_fermi_velocity_1e5_m_per_s": 1.65, "resistivity_times_mean_free_path_1e-16_ohm_m2": 226, "lowest_plasma_frequency_eV": 0.06, "highest_plasma_frequency_eV": 0.81, "resistivity_times_mean_free_path_along_best_axis_1e-16_ohm_m2": 140, "resistivity_times_mean_free_path_along_worst_axis_1e-16_ohm_m2": null}, "ground_state": {"method": "r²SCAN+U", "program": "dft", "energy_above_hull_meV_per_atom": 153, "magnetic_order": "antiferromagnetic"}, "notes_on_the_results": {"notes": ["The plasma frequency is 0.81 eV along a, 0.73 along b and 0.06 normal to the ab plane, with a root mean square of 0.63. On their own k-mesh, these sums have 0.073 states per eV and atom at the Fermi level.", "The resistivity times λ is 140 × 10⁻¹⁶ Ω m² along a, 165 along b and 13000 normal to the ab plane, with a harmonic mean of 226. A product of over 999 isn't given as a value, since it is only rough, and the k-mesh's noise can make it far too low.", "These figures aren't quite converged: between the two densest k-meshes that were used, the lowest, the middle and the highest plasma frequency differ by 0.02, 0.03 and 0.05 eV, and their root mean square by 6%.", "A plasma frequency under 0.2 eV may be mostly the k-mesh's noise.", "In this method it has few carriers, whose number rests on a slight overlap of the bands, so these figures are only rough.", "The remaining notes are on the crystal's structure and ground state.", "The crystal comes out as a metal with its U, which suits insulators: a U favours moments, and an order of charges or orbitals that would open a gap can be missed."]}, "run_times": {"this_property": ["r²SCAN+U single point with band energies, 38 runs (24 atoms, 288 k-points, spin-polarised): from 58 s (bands at 78 k-points) to 2.8 min (bands at 551 k-points) on 16 vCPUs (AMD EPYC), summing to 75 min.", "BoltzTraP2, band interpolation and Boltzmann transport, 4 runs (24 atoms): from 3 s (6 bands, 78 irreducible k-points) to 10 s (8 bands, 1,397 irreducible k-points) on 4 vCPUs (AMD EPYC), summing to 19 s.", "BoltzTraP2, band interpolation and Boltzmann transport, 2 runs (24 atoms, 8 bands): 32 s (3,701 irreducible k-points) and 6.0 min (11,012 irreducible k-points) on 32 vCPUs (AMD EPYC).", "Together these used 23 vCPU-hours."]}}